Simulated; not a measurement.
{"formula": "NbFeIrZn", "space_group": "F-43m", "property": "magnetic ordering temperature, exchange couplings and magnons", "method": {"name": "r²SCAN linear response, with a classical Monte Carlo", "program": "The DFT code and UppASD 6.0.2"}, "notes": ["The spins are turned slightly, with all the electrons free to relax, and the energy is mapped on E = −Σ J e·e over pairs of unit vectors, so a positive J favours parallel spins.", "The response is on a k-mesh of 864 points, with 92 empty bands and a smearing of 0.1 eV.", "The model leaves out anisotropy, which can hold a collinear order against a small gain.", "The Curie–Weiss temperature is much rougher than an ordering temperature, and can have the wrong sign where couplings compete.", "A coupling's neighbours are the number of such pairs that an atom of its first site has, on average.", "The values leave out spin–orbit coupling.", "The remaining notes are on the crystal's structure and ground state.", "r²SCAN puts the magnetic metals Cr, Fe and Co too low in energy beside many of their compounds, so one that has been made can seem unstable, most of all where that element is among its competing phases.", "r²SCAN can give a metal moments that are too large, or that the real one lacks, and can choose the wrong order."], "caution": "Some of these results are doubtful; see the notes after them.", "structure": {"cell": {"a": 6.127}, "sites": [["Nb", "4a", 0, 0, 0], ["Fe", "4c", 0.25, 0.25, 0.25], ["Ir", "4d", 0.75, 0.75, 0.75], ["Zn", "4b", 0.5, 0.5, 0.5]], "relaxed_in": "r²SCAN", "starting_structure": "a calculated one from the Open Quantum Materials Database"}, "values": {"neel_temperature_K": null, "mean_field_temperature_K": null, "curie_weiss_temperature_K": -877, "model_keeps_the_order": false, "magnon_bandwidth_meV": null, "mean_spins_with_what_they_induce_μB": {"Fe": 2.16}, "chief_couplings": [{"pair": "Fe–Fe", "distance_Å": 4.33, "neighbours": 12, "spins": "67% opposed", "J_meV": -21.1}, {"pair": "Fe–Fe", "distance_Å": 6.13, "neighbours": 4, "spins": "parallel", "J_meV": 14.7}, {"pair": "Fe–Fe", "distance_Å": 6.13, "neighbours": 2, "spins": "parallel", "J_meV": 4.4}, {"pair": "Fe–Fe", "distance_Å": 7.5, "neighbours": 8, "spins": "parallel", "J_meV": -2.2}, {"pair": "Fe–Fe", "distance_Å": 7.5, "neighbours": 16, "spins": "opposed", "J_meV": -1.4}]}, "ground_state": {"method": "r²SCAN", "program": "dft", "energy_above_hull_meV_per_atom": 77, "magnetic_order": "antiferromagnetic"}, "notes_on_the_results": {"notes": ["In this calculation it is a metal. The moment on Ir (0.20 μB) counts as induced, and not as a spin.", "All of one atom's couplings add up to: Fe +151 meV. In such a sum each counts as positive where it favours this order. The model fades them out between 7 and 14 Å, and each sum is of the faded ones, though the chief couplings are given whole. Pairs that the crystal's symmetry relates have different couplings in this order, which no Heisenberg model on a rigid lattice would give. One cause may be that the order strains the cell, so that the pairs' lengths differ from those listed by up to 0.07 Å. The couplings are therefore averaged, and then add up to: Fe +167 meV. In the model, parallel spins lie 197 meV per spin above this order, with the structure held.", "This order isn't quite stable in the model, but cooling it in UppASD finds nothing that is lower by a thousandth of its energy. That is for the averaged couplings. With those that were calculated, a small turn lowers this order's energy markedly, so a canted state or another order may lie lower.", "In a classical Monte Carlo (UppASD) it orders at 446 K, against 646 K in mean field. Couplings that oppose this order cancel 37% of those that favour it. The Monte Carlo's figure is sensitive to errors in that share.", "Magnons, by UppASD's linear spin-wave theory without anisotropy: their band is 218 meV wide, and long waves travel at 93 km/s in the fastest direction. The long waves' speed in the slowest direction couldn't be settled. The higher magnons would be broadened by the electrons' spin flips.", "Since the couplings that were calculated leave this order far from stable, neither its ordering temperatures nor its magnons count as values.", "The remaining notes are on the crystal's structure and ground state.", "In its magnetic order, a distortion strains the crystal by up to 1.1%, which is averaged out in the structure that is given."]}, "run_times": {"this_property": ["r²SCAN single point (8 atoms, 150 k-points, spin-polarised, light settings): 13 s on 4 vCPUs (Intel Xeon).", "r²SCAN single point with exchange couplings (8 atoms, 864 k-points, spin-polarised): 20 min on 16 vCPUs (Intel Xeon).", "UppASD, classical Heisenberg Monte Carlo temperature scan with the model's ground state and spin waves (2 spins and 200 couplings per cell, supercells of some thousands of spins): 41 s on 16 vCPUs (AMD EPYC).", "Together these used 5.6 vCPU-hours."]}}